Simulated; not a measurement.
{"material": "amorphous Ta₀.₆P₀.₄O₂.₅ on Si", "family": "amorphous insulators on silicon, germanium and other cubic channels", "design": {"channel": "Si", "host": "Ta", "guest": "P", "share": 0.4, "nitrogen": 0}, "what": "band alignment of amorphous Ta₀.₆P₀.₄O₂.₅ and Si(001), as the mean of 10 stacks", "method": "A stack is periodic, with two abrupt interfaces on Si(001), and has no native oxide, interlayer, hydrogen or fixed charge. The insulator has just enough extra anions to take the electrons of the faces' cut bonds. The insulator was melted and quenched between the faces by the learned potential PET-MAD, with every mass set to 25 u, under restraints that keep the channel whole, its back bonds free of anions, the anions apart and the film unpolarised. Then r²SCAN relaxed it for up to about eight steps at one k-point, with the channel's inner planes held, and lined up the two sides by the potentials at their atoms. The insulator's edges are medians over 6 cells of the glass alone, which PET-MAD quenched and r²SCAN relaxed. They are from PBE0 with 1/ε∞ of exact exchange, in one snapshot of PET-MAD's zero-point and 300 K vibrations. The channel's edges are HSE06's at r²SCAN's lattice, with the valence edge raised as spin–orbit coupling raises r²SCAN's. The code is our DFT code, but for the channel's lattice and spin–orbit shift and the glass's ε∞, which are VASP's. The optical permittivity is from r²SCAN in VASP.", "check_against_measurements": {"summary": "This method failed its check, against internal photoemission from one group on 12 channels and photoemission from seven groups on silicon. Between channels, a change in the insulator's conduction edge over the channel's valence edge was 0.68 eV off (root mean square), where 0.5 was allowed and predicting no change gives 0.70. A change of insulator was 0.69 eV off for electrons, against 0.64, and 0.87 for holes, against 0.92. Without silica, both were about twice as far off as predicting no change. Against internal photoemission, the conduction edges of insulators other than silica lay 0.5 eV too low on silicon, on average, and 0.5 eV too high on germanium. Barriers for holes were 0.7 eV too high on average, and Al₂O₃'s and HfO₂'s on silicon 0.9 to 2.3 eV too high. Nine of the alloy channels weren't compared, SiGe among them. The channel's gap, which the barrier for electrons subtracts, is unchecked, as are the density, the permittivity and the bonds.", "properties": {}}, "caveats": ["The potential feels no long-range field, and it sets where the ions near the interface end up, and so the interface's dipole. Melting eight pairs again in r²SCAN moved their mean barriers by up to 0.7 eV, and the standard errors leave that out.", "A stack has a gap if r²SCAN gives it over 0.3 eV at its one k-point. The others are averaged in, and the mean is unsound if they are the majority.", "By our own rule, a cell is partly crystallised if its cations' strongest Bragg peak is over half a perfect crystal's. Glassy ones have 0.15 to 0.4 of it, and some lie between.", "The hybrid's gaps of these glasses can miss those of real films by about 2 eV either way. Silica's is 9.9 eV against a measured 8.9 (Afanas'ev and Stesmans, 2000)."], "against_photoemission": "This very pair wasn't compared. In the check's Ta₂O₅ on Si, the barrier for holes is 0.53 eV above one group's measured value. This design may miss by another amount.", "percent_of_stacks_with_a_gap": 60.0, "channel_gap_ev": 1.117, "values": {"electron_barrier_ev": 1.195, "hole_barrier_ev": 3.993, "insulator_gap_ev": 6.305, "density_g_cm3": 4.728, "optical_permittivity": 3.02}, "standard_errors_of_sampling": {"electron_barrier_ev": 0.186, "hole_barrier_ev": 0.195, "insulator_gap_ev": 0.081, "density_g_cm3": 0.099, "optical_permittivity": 0.066}, "standard_deviation_between_stacks_ev": 0.527, "with_the_glass_edges_from": {"r2scan": {"electron_barrier_ev": 0.311, "hole_barrier_ev": 2.483}, "hse06": {"electron_barrier_ev": 0.621, "hole_barrier_ev": 3.248}, "dielectric_dependent_pbe0_at_rest": {"electron_barrier_ev": 1.271, "hole_barrier_ev": 4.197}}, "partly_crystallised_but_counted_with_the_rest": {"stacks": "0 of 10", "cells_of_the_glass": "0 of 6"}, "definitions": "The barrier for holes is the channel's valence edge less the insulator's, and that for electrons is the insulator's conduction edge less the channel's. By our own rule, the glass's valence edge passes over one filled level for every 20 anions, which in oxides usually puts it 0.2 to 0.7 eV under the highest, and with nitrogen can put it further. Its conduction edge passes over up to as many empty levels that are spread over fewer than ten atoms.", "run_times": ["r²SCAN and HSE06 on the channel's crystal in our DFT code (8 atoms): 26 s on 16 vCPUs (Intel Xeon).", "melt, quench and vibrations of the glass with PET-MAD, 6 runs (105 atoms): 2,458 to 2,575 s each on 4 vCPUs (AMD EPYC).", "r²SCAN relaxation of the glass in our DFT code, 6 runs (105 atoms): 384 to 1,016 s each on 16 vCPUs (AMD EPYC, Intel Xeon).", "levels of the glass in our DFT code, once with HSE06 and twice with dielectric-dependent PBE0, 6 runs (105 atoms): 274 to 601 s each on 16 vCPUs (AMD EPYC, Intel Xeon).", "melt and quench of the insulator on the channel with PET-MAD, 10 runs (216 atoms): 609 to 1,135 s each on 16 vCPUs (AMD EPYC, Intel Xeon).", "r²SCAN relaxation of the stack in our DFT code, 10 runs (216 atoms): 138 to 379 s each on 16 vCPUs (AMD EPYC, Intel Xeon)."]}